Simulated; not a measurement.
{"material": "Hf on 4H-SiC(000-1)", "family": "contacts to silicon carbide", "design": {"semiconductor": "4H-SiC", "face": "(000-1)", "contact": "Hf"}, "name": "Hf on 4H-SiC(000-1)", "semiconductor": "4H-SiC", "semiconductor_face": "(000-1)", "contact": "Hf", "contact_structure": "hcp", "contact_space_group": "P6_3/mmc", "spin": "none, so any magnetic order is left out", "terminating_element": null, "segregated_element": null, "method": "Periodic cells of alternating semiconductor and contact, each with two interfaces and its own orientation of the contact, which takes the strain. The learned potential PET-MAD chose each cell's endings and arrangement. Our DFT code then relaxed all but the semiconductor's middle in r²SCAN (PAW, 480 eV). A barrier joins r²SCAN's Fermi level to the bulk's HSE06 band edges through the electrostatic potential in that middle, with spin–orbit coupling in the valence edge. It is the named face's, and the interface energy is the mean of that face's and the opposite one's. The interface energy is against the bulk semiconductor and the strained contact, whose strain energy is the learned potential's, at the chemical potentials given, which are in the middle of any range that is left free, and against the pure element for any added atoms. That with no reservoir has each cell at the potentials that favour it least, of those that the two crystals allow. A relaxation has settled once its forces are under 0.12 eV/Å and the next step promises under 0.03 eV, or once they are under 0.35 eV/Å and two steps have gained under 0.03 eV.", "check_against_measurements": {"summary": "This method failed its comparison with measurements on such contacts. Against 8 published barriers of cleanly laid or reacted contacts on bare 6H-SiC, it was 0.39 eV off (root mean square), and 0.18 eV too high on average. Seven more, on oxygen-covered 3C-SiC, were 0.71 eV too low. Over all 15, the difference between two contacts was 0.51 eV off, which is worse than the 0.41 eV of predicting none, and had the right sign in only 12 of 23 pairs that differ by 0.2 eV or more. Most compounds, and interface energies, are unchecked. The calculated gaps are 0.11 to 0.14 eV under the measured ones in Hara's thesis (Kyoto University). So these values are this method's, and aren't known to be a real contact's.", "properties": {}}, "notes": ["on this polar face the barrier is rough, as the potential's slope in the semiconductor's middle is followed in a straight line to the face", "every interface is clean and at 0 K; the search lets the outer 3 to 4 Å of each crystal mix, which for a reactive metal can take up most or all of the contact, as that may be only 11 Å thick", "the search is short and can miss the lowest arrangement, and the barriers have no image lowering or band bending", "the k-mesh is shifted to leave out the zone's centre, so states at a band's very edge aren't sampled; a negative barrier means that the Fermi level lies in the band, and its size is rough", "VASP supplied the band edges' small steps from the k-mesh to the true extrema, and the spin–orbit shift", "the search could add or remove outer atoms, so the element that meets the contact needn't be the one that usually ends this face"], "caution": "Some of these results are doubtful; see the notes after them.", "electron_barrier_eV": 0.5, "hole_barrier_eV": 2.64, "hse06_band_gap_eV": 3.14, "interface_energy_J_per_m2": -0.65, "interface_energy_with_no_reservoir_J_per_m2": -0.51, "values_are": "means over the cells", "cells_without_a_result": 0, "barrier_standard_error_eV": 0.19, "barrier_standard_error_is": "from the 0.27 eV by which such a contact's cells usually scatter", "chemical_potentials_against_the_elements_eV": {"Si": -0.36, "C": -0.36, "Hf": 0.0}, "cells": [{"contact_face": "(10-10)", "contact_strains_percent": [5.6, -3.8], "area_angstrom2": 32.8, "formula": "C35Hf19Si33", "electron_barrier_eV": 0.6, "hole_barrier_eV": 2.54, "interface_energy_J_per_m2": -0.62, "rough_electron_barrier_at_the_opposite_face_eV": 1.23, "depth_of_the_deepest_atom_whose_bonding_differs_from_the_bulks_angstrom": 5.1, "k_mesh": [6, 6, 1], "largest_force_eV_per_angstrom": 0.035, "relaxation_settled": true, "thickest_mixed_layer_angstrom": 1.5, "contact_atoms": 19, "contact_atoms_over_3.6_angstrom_from_the_semiconductors": 5, "structure_from_the_learned_potential": {"lattice_angstrom": [[6.152, 0.0, 0.0], [3.076, 5.327, 0.0], [1.698, 0.992, 32.894]], "species": ["Hf", "Hf", "Hf", "Hf", "C", "C", "Si", "Hf", "Hf", "Hf", "C", "C", "C", "C", "Si", "Si", "Si", "Si", "Si", "Si", "Si", "Si", "C", "C", "C", "C", "Si", "Si", "Si", "Si", "C", "C", "C", "C", "Si", "Si", "Si", "Si", "C", "C", "C", "C", "Si", "Si", "Si", "Si", "C", "C", "C", "C", "Si", "Si", "Si", "Si", "C", "C", "C", "C", "Si", "Si", "Si", "Si", "C", "C", "C", "C", "Si", "Si", "Si", "Si", "C", "C", "C", "C", "Hf", "Hf", "Hf", "Hf", "C", "Hf", "Hf", "Hf", "Hf", "Hf", "Hf", "Hf", "Hf"], "cartesian_positions_angstrom": [[4.416, 2.552, -12.906], [9.048, 5.224, -13.005], [6.028, 5.244, -12.79], [7.546, 2.594, -12.771], [7.624, 4.402, -11.442], [2.926, 1.687, -11.358], [1.3, 0.735, -10.813], [4.653, 0.895, -10.152], [3.091, 3.578, -10.144], [6.196, 3.59, -9.983], [4.615, 2.669, -8.419], [7.696, 2.721, -8.375], [6.2, 5.314, -8.374], [9.182, 5.308, -8.322], [3.052, 1.767, -7.771], [4.61, 4.484, -7.752], [6.184, 1.76, -7.75], [7.695, 4.448, -7.617], [3.076, 1.777, -5.374], [4.617, 4.437, -5.366], [6.15, 1.782, -5.365], [7.682, 4.436, -5.313], [4.612, 0.895, -4.73], [6.142, 3.548, -4.719], [1.537, 0.888, -4.741], [3.081, 3.548, -4.73], [4.614, 0.888, -2.832], [6.152, 3.552, -2.832], [1.538, 0.888, -2.832], [3.076, 3.552, -2.832], [0.0, 0.0, -2.209], [7.69, 2.664, -2.209], [6.152, 5.327, -2.209], [4.614, 2.664, -2.209], [0.0, 0.0, -0.315], [7.69, 2.664, -0.315], [6.152, 5.327, -0.315], [4.614, 2.664, -0.315], [4.614, 0.888, 0.315], [6.152, 3.552, 0.315], [1.538, 0.888, 0.315], [3.076, 3.552, 0.315], [4.614, 0.888, 2.203], [6.152, 3.552, 2.203], [1.538, 0.888, 2.203], [3.076, 3.552, 2.203], [3.076, 1.776, 2.826], [4.614, 4.44, 2.826], [6.152, 1.776, 2.826], [7.69, 4.44, 2.826], [3.076, 1.776, 4.716], [4.614, 4.439, 4.717], [6.152, 1.776, 4.716], [7.69, 4.44, 4.717], [4.614, 0.888, 5.355], [6.152, 3.551, 5.356], [1.538, 0.888, 5.356], [3.076, 3.551, 5.356], [4.613, 0.886, 7.228], [3.075, 3.55, 7.229], [6.15, 3.55, 7.228], [1.537, 0.886, 7.229], [3.075, -0.003, 7.861], [4.613, 2.662, 7.861], [6.151, -0.002, 7.861], [1.537, 2.661, 7.867], [3.076, -0.002, 9.744], [9.229, 5.326, 9.744], [4.614, 2.665, 9.744], [1.538, 2.664, 9.748], [6.147, 3.553, 10.401], [1.538, 0.88, 10.399], [4.614, 0.887, 10.391], [3.082, 3.554, 10.4], [4.618, 4.442, 12.149], [6.138, 1.764, 12.106], [3.088, 1.768, 12.105], [7.69, 4.454, 12.113], [4.607, 0.887, 13.444], [-0.003, 0.01, 14.782], [4.618, 2.671, 14.771], [3.083, 0.011, 14.804], [1.544, 2.675, 14.767], [4.607, 4.44, 17.418], [6.152, 1.789, 17.376], [3.087, 1.794, 17.381], [7.69, 4.447, 17.443]]}, "structure_relaxed_in_r2scan": {"lattice_angstrom": [[6.152, 0.0, 0.0], [3.076, 5.327, 0.0], [1.758, 1.028, 32.924]], "species": ["Hf", "Hf", "Hf", "Hf", "C", "C", "Si", "Hf", "Hf", "Hf", "C", "C", "C", "C", "Si", "Si", "Si", "Si", "Si", "Si", "Si", "Si", "C", "C", "C", "C", "Si", "Si", "Si", "Si", "C", "C", "C", "C", "Si", "Si", "Si", "Si", "C", "C", "C", "C", "Si", "Si", "Si", "Si", "C", "C", "C", "C", "Si", "Si", "Si", "Si", "C", "C", "C", "C", "Si", "Si", "Si", "Si", "C", "C", "C", "C", "Si", "Si", "Si", "Si", "C", "C", "C", "C", "Hf", "Hf", "Hf", "Hf", "C", "Hf", "Hf", "Hf", "Hf", "Hf", "Hf", "Hf", "Hf"], "cartesian_positions_angstrom": [[4.366, 2.52, -12.947], [9.01, 5.197, -13.054], [5.979, 5.206, -12.794], [7.497, 2.566, -12.773], [7.598, 4.384, -11.483], [2.892, 1.666, -11.381], [1.268, 0.713, -10.836], [4.67, 0.903, -10.213], [3.118, 3.588, -10.208], [6.207, 3.585, -10.001], [4.62, 2.666, -8.46], [7.71, 2.726, -8.388], [6.217, 5.313, -8.387], [9.175, 5.296, -8.335], [3.068, 1.77, -7.797], [4.616, 4.48, -7.787], [6.188, 1.756, -7.787], [7.701, 4.445, -7.615], [3.084, 1.78, -5.379], [4.619, 4.434, -5.371], [6.15, 1.782, -5.371], [7.684, 4.435, -5.307], [4.616, 0.894, -4.718], [6.144, 3.546, -4.706], [1.54, 0.888, -4.74], [3.083, 3.549, -4.718], [4.614, 0.888, -2.832], [6.152, 3.552, -2.832], [1.538, 0.888, -2.832], [3.076, 3.552, -2.832], [0.0, 0.0, -2.209], [7.69, 2.664, -2.209], [6.152, 5.327, -2.209], [4.614, 2.664, -2.209], [0.0, 0.0, -0.315], [7.69, 2.664, -0.315], [6.152, 5.327, -0.315], [4.614, 2.664, -0.315], [4.614, 0.888, 0.315], [6.152, 3.552, 0.315], [1.538, 0.888, 0.315], [3.076, 3.552, 0.315], [4.614, 0.888, 2.203], [6.152, 3.552, 2.203], [1.538, 0.888, 2.203], [3.076, 3.552, 2.203], [3.076, 1.776, 2.826], [4.614, 4.44, 2.826], [6.152, 1.776, 2.826], [7.69, 4.44, 2.826], [3.076, 1.775, 4.719], [4.614, 4.439, 4.719], [6.151, 1.775, 4.719], [7.69, 4.44, 4.719], [4.614, 0.888, 5.355], [6.151, 3.551, 5.353], [1.538, 0.888, 5.353], [3.076, 3.551, 5.353], [4.614, 0.887, 7.24], [3.075, 3.55, 7.239], [6.154, 3.55, 7.239], [1.538, 0.889, 7.239], [3.076, -0.001, 7.863], [4.614, 2.664, 7.864], [6.152, -0.001, 7.863], [1.538, 2.663, 7.864], [3.078, -0.001, 9.753], [9.227, 5.326, 9.752], [4.614, 2.662, 9.753], [1.539, 2.663, 9.756], [6.153, 3.55, 10.396], [1.538, 0.887, 10.394], [4.614, 0.886, 10.405], [3.076, 3.551, 10.396], [4.616, 4.443, 12.094], [6.147, 1.77, 12.127], [3.084, 1.77, 12.126], [7.691, 4.443, 12.137], [4.611, 0.891, 13.486], [0.01, 0.0, 14.765], [4.615, 2.687, 14.747], [3.072, 0.002, 14.782], [1.545, 2.671, 14.839], [4.609, 4.441, 17.416], [6.149, 1.776, 17.368], [3.1, 1.785, 17.374], [7.709, 4.456, 17.461]]}}, {"contact_face": "(0001)", "contact_strains_percent": [-3.8, -3.8], "area_angstrom2": 24.6, "formula": "C28Hf21Si27", "electron_barrier_eV": 0.39, "hole_barrier_eV": 2.74, "interface_energy_J_per_m2": -0.69, "rough_electron_barrier_at_the_opposite_face_eV": 1.06, "k_mesh": [6, 6, 1], "largest_force_eV_per_angstrom": 0.083, "relaxation_settled": true, "thickest_mixed_layer_angstrom": 1.4, "contact_atoms": 21, "contact_atoms_over_3.6_angstrom_from_the_semiconductors": 12, "structure_from_the_learned_potential": {"lattice_angstrom": [[4.614, 2.664, 0.0], [-4.614, 2.664, 0.0], [1.549, 0.865, 40.277]], "species": ["Hf", "Hf", "Hf", "C", "Hf", "Hf", "Hf", "Si", "Si", "Si", "C", "C", "C", "Si", "Si", "Si", "C", "C", "C", "Si", "Si", "Si", "C", "C", "C", "Si", "Si", "Si", "C", "C", "C", "Si", "Si", "Si", "C", "C", "C", "Si", "Si", "Si", "C", "C", "C", "Si", "Si", "Si", "C", "C", "C", "Si", "Si", "Si", "C", "C", "C", "Si", "Si", "Si", "C", "C", "C", "Hf", "Hf", "Hf", "Hf", "Hf", "Hf", "Hf", "Hf", "Hf", "Hf", "Hf", "Hf", "Hf", "Hf", "Hf"], "cartesian_positions_angstrom": [[-3.074, 1.787, -15.257], [-1.538, 4.443, -15.253], [-0.001, 1.788, -15.256], [-1.539, 2.664, -13.919], [-0.017, 3.543, -12.52], [-1.533, 0.915, -12.514], [-3.052, 3.547, -12.514], [0.002, 5.329, -10.354], [1.539, 2.666, -10.354], [-1.534, 2.666, -10.351], [-3.076, 3.554, -9.764], [3.076, 3.551, -9.764], [0.004, 3.554, -9.763], [-3.076, 3.556, -7.866], [-1.537, 0.892, -7.866], [0.0, 3.557, -7.865], [-0.001, 1.78, -7.259], [-1.538, 4.443, -7.259], [1.538, 4.444, -7.26], [0.001, 1.777, -5.349], [1.539, 4.442, -5.35], [-1.536, 4.442, -5.35], [1.54, 0.89, -4.728], [-1.537, 0.89, -4.728], [0.002, 3.552, -4.728], [1.538, 0.888, -2.832], [-1.538, 0.888, -2.832], [0.0, 3.552, -2.832], [-1.538, 2.664, -2.209], [0.0, 0.0, -2.209], [1.538, 2.664, -2.209], [-1.538, 2.664, -0.315], [0.0, 0.0, -0.315], [1.538, 2.664, -0.315], [1.538, 0.888, 0.315], [-1.538, 0.888, 0.315], [0.0, 3.552, 0.315], [1.538, 0.888, 2.203], [-1.538, 0.888, 2.203], [0.0, 3.552, 2.203], [0.0, 1.776, 2.826], [1.538, 4.44, 2.826], [-1.538, 4.44, 2.826], [-0.001, 1.774, 4.716], [1.537, 4.439, 4.716], [-1.538, 4.438, 4.716], [1.538, 0.887, 5.357], [-1.539, 0.886, 5.357], [-0.0, 3.55, 5.357], [-1.538, 0.885, 7.228], [1.537, 0.886, 7.228], [-0.001, 3.548, 7.228], [0.0, -0.003, 7.863], [-1.539, 2.66, 7.863], [1.538, 2.661, 7.864], [-1.537, 2.663, 9.743], [0.001, -0.001, 9.743], [1.539, 2.663, 9.743], [1.539, 0.887, 10.398], [-1.536, 0.887, 10.398], [0.001, 3.55, 10.398], [3.078, 1.774, 12.127], [-3.073, 1.774, 12.127], [0.002, 1.774, 12.128], [-1.534, 2.652, 14.672], [0.004, 5.316, 14.672], [1.542, 2.652, 14.672], [1.545, 4.432, 17.272], [3.082, 1.768, 17.272], [0.007, 1.768, 17.272], [4.622, 2.653, 19.846], [1.546, 2.652, 19.846], [-1.528, 2.653, 19.847], [1.553, 4.428, 22.434], [3.083, 1.766, 22.437], [0.012, 1.758, 22.439]]}, "structure_relaxed_in_r2scan": {"lattice_angstrom": [[4.614, 2.664, 0.0], [-4.614, 2.664, 0.0], [1.543, 0.87, 40.304]], "species": ["Hf", "Hf", "Hf", "C", "Hf", "Hf", "Hf", "Si", "Si", "Si", "C", "C", "C", "Si", "Si", "Si", "C", "C", "C", "Si", "Si", "Si", "C", "C", "C", "Si", "Si", "Si", "C", "C", "C", "Si", "Si", "Si", "C", "C", "C", "Si", "Si", "Si", "C", "C", "C", "Si", "Si", "Si", "C", "C", "C", "Si", "Si", "Si", "C", "C", "C", "Si", "Si", "Si", "C", "C", "C", "Hf", "Hf", "Hf", "Hf", "Hf", "Hf", "Hf", "Hf", "Hf", "Hf", "Hf", "Hf", "Hf", "Hf", "Hf"], "cartesian_positions_angstrom": [[-3.068, 1.787, -15.268], [-1.538, 4.436, -15.263], [-0.007, 1.787, -15.267], [-1.538, 2.664, -13.922], [-0.03, 3.538, -12.523], [-1.537, 0.922, -12.523], [-3.045, 3.538, -12.522], [0.0, 5.33, -10.388], [1.538, 2.666, -10.388], [-1.537, 2.666, -10.361], [-3.077, 3.555, -9.75], [3.076, 3.552, -9.75], [0.003, 3.556, -9.75], [-3.076, 3.555, -7.868], [-1.537, 0.888, -7.868], [0.002, 3.555, -7.868], [0.0, 1.778, -7.246], [-1.537, 4.441, -7.246], [1.539, 4.442, -7.246], [0.0, 1.778, -5.351], [1.538, 4.442, -5.351], [-1.538, 4.441, -5.351], [1.538, 0.89, -4.719], [-1.538, 0.889, -4.719], [0.001, 3.554, -4.719], [1.538, 0.888, -2.832], [-1.538, 0.888, -2.832], [0.0, 3.552, -2.832], [-1.538, 2.664, -2.209], [0.0, 0.0, -2.209], [1.538, 2.664, -2.209], [-1.538, 2.664, -0.315], [0.0, 0.0, -0.315], [1.538, 2.664, -0.315], [1.538, 0.888, 0.315], [-1.538, 0.888, 0.315], [0.0, 3.552, 0.315], [1.538, 0.888, 2.203], [-1.538, 0.888, 2.203], [0.0, 3.552, 2.203], [0.0, 1.776, 2.826], [1.538, 4.44, 2.826], [-1.538, 4.44, 2.826], [0.0, 1.776, 4.718], [1.538, 4.439, 4.718], [-1.537, 4.439, 4.718], [1.538, 0.888, 5.354], [-1.537, 0.888, 5.354], [0.001, 3.551, 5.354], [-1.537, 0.887, 7.238], [1.539, 0.887, 7.238], [0.001, 3.551, 7.238], [0.001, -0.001, 7.864], [-1.537, 2.663, 7.863], [1.539, 2.663, 7.864], [-1.536, 2.662, 9.75], [0.001, -0.002, 9.751], [1.539, 2.662, 9.75], [1.54, 0.886, 10.402], [-1.536, 0.886, 10.402], [0.002, 3.55, 10.402], [3.077, 1.774, 12.127], [-3.073, 1.774, 12.127], [0.002, 1.775, 12.128], [-1.538, 2.651, 14.647], [0.003, 5.314, 14.642], [1.543, 2.651, 14.647], [1.534, 4.443, 17.248], [3.087, 1.78, 17.248], [0.004, 1.772, 17.247], [4.618, 2.655, 19.851], [1.541, 2.655, 19.85], [-1.532, 2.655, 19.85], [1.538, 4.428, 22.435], [3.086, 1.765, 22.435], [0.005, 1.768, 22.438]]}}], "notes_on_the_results": {"notes": ["a negative interface energy may mean that the two crystals gain by reacting, or may come from where a free chemical potential was put in its range. The barrier is that of the arrangements found, and another search could give a different one", "the search could add or remove atoms at the chemical potentials given, as if from a reservoir, and the interface energy includes what that gained; had the two crystals been their only source, with pure elements left over, the same cells would give −0.51 J/m², or less if those elements reacted in turn", "in cell 1 the thin contact has sheared, changed its structure or lost its order, as most atoms in its middle have left its crystal's sites, and the interface energy includes what that gained"]}, "run_times": ["structure search with the learned potential PET-MAD, 3 runs (76 to 169 atoms): 473 to 946 s each on 16 vCPUs (AMD EPYC, Intel Xeon).", "r²SCAN relaxation in our DFT code, 2 runs (76 to 87 atoms): 182 to 203 s each on 16 vCPUs (AMD EPYC, Intel Xeon).", "r²SCAN single point in our DFT code (87 atoms): 261 s on 16 vCPUs (AMD EPYC).", "r²SCAN single point in our DFT code (76 atoms): 71 s on 16 vCPUs (AMD EPYC)."]}